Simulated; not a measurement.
{"formula": "Pt2SnTe3", "space_group": "P-3m1", "property": "optical response and colour of a metal", "method": {"name": "r²SCAN+rVV10", "program": "dft", "known_error": "In our tests on 21 metals, its reflectance near 633 nm missed the measured one by 4 percentage points in the median, but by 19 to 28 in copper, TiN and AuAl₂, and in an earlier test by 38 in VN."}, "notes": ["The spectrum is that of independent particles, without local fields or spin–orbit coupling. The free electrons' damping isn't calculated, but taken as 0.1 eV. The transitions between bands are smeared by 0.1 eV, and their lifetimes, which would smooth peaks and dips, are left out.", "A reflectance is a flat surface's at normal incidence, and the colour is that of its mirror reflection in daylight. They and ε are means over polarisations. The film is free-standing and has that mean ε, and the sunlight is AM1.5G. The sphere is far smaller than the wavelength, and a value for a range is a mean over photon energy.", "The lowest plasmon is taken as the first energy at which ε₁ rises through zero with an ε₂ under 2, or under 5 if that zero is sharp. The strongest peak of energy loss can lie far higher. Over 8 eV ε₁ often grazes zero, so the plasmon can be many eV wide, and another zero could have counted. Its energy hasn't been tested against measurement."], "values": {"unscreened_plasma_energy_of_free_electrons_eV": 4.15, "least_unscreened_plasma_energy_over_polarisations_eV": 3.27, "polarisation_of_plasmon_and_onset": "across c", "lowest_plasmon_eV": 18.17, "interband_onset_eV": null, "reflectance_percent": {"450 nm": 57, "550 nm": 59, "633 nm": 58, "650 nm": 58}, "permittivity_at_633_nm": {"ε1": -2.5, "ε2": 23}, "interband_ε2": {"0.5 eV": 67, "0.75 eV": 56, "1 eV": 45, "1.25 eV": 29, "1.5 eV": 25, "2 eV": 22, "3 eV": 14, "5 eV": 6.3}, "plasmonic_quality_−ε1/ε2_at_633_nm": 0.11, "colour_CIELAB": {"L*": 81, "a*": -2, "b*": 1, "C*": 2}, "sunlight_absorbed_by_an_opaque_piece_percent": 37, "daylight_through_a_10_nm_film_percent": 20, "width_of_hyperbolic_range_eV": 0.0, "absorption_of_a_small_sphere_in_water_um2_per_um3": {"400 to 700 nm": 14, "700 to 1350 nm": 4.9}, "mean_interband_ε2_from_800_to_2500_nm": 43}, "structure": {"cell": {"a": 8.001, "c": 5.321}, "sites": [["Pt", "1a", 0, 0, 0], ["Pt", "3e", 0.5, 0, 0], ["Sn", "2d", "1/3", "2/3", 0.2872], ["Te", "6i", 0.171, 0.829, 0.7443]], "relaxed_in": "r²SCAN+rVV10", "starting_structure": "a calculated one from the Alexandria database"}, "ground_state": {"method": "r²SCAN+rVV10", "program": "dft", "energy_above_hull_meV_per_atom": 77, "magnetic_order": "none"}, "notes_on_the_results": {"notes": ["The free electrons' plasma energy is 4.15 eV (4.5 across c and 3.3 along c). The plasmon is given for light polarised across c, where the crystal conducts best. With the transitions between bands, the lowest plasmon lies at 18.17 eV, where that polarisation's ε₁ rises through zero and ε₂, with the free electrons' part, is 0.63.", "For light polarised across c, the ε₂ of the transitions between bands is already over 1 at 0.3 eV, the lowest energy that is looked at, so no onset is given. A clear window, in which it stays under 1 just above the plasmon, is looked for only where the plasmon lies under 5 eV.", "At 633 nm, by axis, ε is −5.0 + 24i across c and 2.6 + 20i along c. Depending on the polarisation, it reflects 61% across c and 52% along c, a contrast of 9 points.", "The absorption of a small sphere of it in water has no strong, clear peak between 0.5 and 5 eV, but rises to 82 μm² per μm³ by 5 eV. The sphere's plasmon needs ε₁ near −3.5 and a small ε₂.", "From 1.48 eV to 2.27 eV, ε₁ is negative for one polarisation and positive for another, and that is the widest of several such stretches. But to count as hyperbolic it has to be larger in size than ε₂ in both, and no such range is 0.05 eV wide. Within that stretch it comes nearest at 1.88 eV, where ε is −4.6 + 25i across c and 2.7 + 20i along c."]}, "run_times": {"this_property": ["r²SCAN+rVV10 single point with independent-particle optics (12 atoms, 243 k-points, 202 bands, k·p interpolation between the k-points): 4.3 min on 4 vCPUs (Intel Xeon)."]}}